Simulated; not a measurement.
{"formula": "Sc2NiPd", "space_group": "Fm-3m", "property": "plasma frequency and Fermi velocity", "method": {"name": "r²SCAN", "program": "The DFT code and BoltzTraP2 26.3.1", "known_error": "In our tests on 28 metals, its plasma frequencies missed the measured ones by 13% in the median and were mostly too high, most of all in the magnets Fe and FeSn, at 1.7 and 2.6 times the measured."}, "notes": ["BoltzTraP2 interpolated the bands from 120 irreducible k-points. The sums over the Fermi surface are at 300 K, without spin–orbit coupling. The plasma frequency is Drude's, unscreened. All electrons are taken to have one mean free path λ, which isn't calculated. Correlations that make electrons heavier are left out."], "caution": "The crystal's structure or ground state is in some doubt; see the notes after the results.", "values": {"plasma_frequency_eV": 6.41, "rms_fermi_velocity_1e5_m_per_s": 6.45, "resistivity_times_mean_free_path_1e-16_ohm_m2": 7.9}, "structure": {"cell": {"a": 6.454}, "sites": [["Sc", "8c", 0.25, 0.25, 0.25], ["Ni", "4a", 0, 0, 0], ["Pd", "4b", 0.5, 0.5, 0.5]], "relaxed_in": "r²SCAN", "starting_structure": "a calculated one from the Alexandria database"}, "ground_state": {"method": "r²SCAN", "program": "dft", "energy_above_hull_meV_per_atom": 20, "magnetic_order": "none"}, "notes_on_the_results": {"notes": ["On their own k-mesh, these sums have 0.63 states per eV and atom at the Fermi level.", "The remaining notes are on the crystal's structure and ground state.", "Another structure of this formula, one from Alexandria in space group P4/mmm, lies 19 meV per atom below the crystal."]}, "run_times": {"this_property": ["r²SCAN single point with band energies, 3 runs (4 atoms, 9×9×9 k-mesh): from 7 s (bands at 47 k-points) to 16 s (bands at 320 k-points) on 4 vCPUs (Intel Xeon), summing to 33 s.", "BoltzTraP2, band interpolation and Boltzmann transport, 2 runs (4 atoms, 4 bands): 8 s (47 irreducible k-points) and 8 s (120 irreducible k-points) on 4 vCPUs (AMD EPYC).", "Together these used 3.3 vCPU-minutes."]}}